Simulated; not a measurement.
{"formula": "Li4Tl3Sn", "space_group": "I4/mmm", "property": "Bader charges", "method": {"name": "r²SCAN, with Bader's analysis of the density", "program": "our DFT code", "known_error": "In our tests on over 100 crystals, our DFT code's and VASP's mean charges of an element differed by 0.01 e in the median, and by about 0.3 e at most, in perchlorates, where our DFT code's match a calculation with all the electrons."}, "notes": ["Sites are numbered by element in the order of the structure's list, and are given only where an element's atoms differ by 0.05 e or more.", "A Bader charge is not an oxidation state: in a salt it's usually smaller, and in an alloy it also counts how the atoms share the space.", "Our own script averages the atoms' charges, and gives any maximum of the density on a bond between two like atoms of a non-metal or metalloid to those atoms.", "Electrons between the atoms, as in an electride, count as an atom's unless the density has a maximum there.", "The values leave out spin–orbit coupling."], "structure": {"cell": {"a": 4.994, "c": 13.261}, "sites": [["Li", "8g", 0, 0.5, 0.1236], ["Tl", "2a", 0, 0, 0], ["Tl", "4e", 0, 0, 0.2535], ["Sn", "2b", 0, 0, 0.5]], "relaxed_in": "r²SCAN", "starting_structure": "a calculated one from the Alexandria database"}, "values": {"mean_charges_e": {"Li": 0.87, "Tl": -0.77, "Sn": -1.15}, "charges_of_unlike_sites_e": {"Tl1": -0.65, "Tl2": -0.83}, "mean_basin_volumes_Å3": {"Li": 3.9, "Tl": 36.5, "Sn": 40.1}}, "ground_state": {"method": "r²SCAN", "program": "our DFT code", "energy_above_hull_meV_per_atom": 15, "magnetic_order": "none"}, "notes_on_the_results": {"notes": ["The remaining notes are on the crystal's structure and ground state.", "Spin–orbit coupling takes the ground state's density of states at the Fermi level from 0.26 to 0.20 per eV per atom."]}, "run_times": {"this_property": ["Our DFT code, r²SCAN single point with Bader charges (8 atoms, 576 k-points): 12 s on 4 vCPUs (Intel Xeon)."]}}